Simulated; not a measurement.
{"formula": "LiUO2(BO3)", "space_group": "P2_1/c", "property": "Bader charges", "method": {"name": "r²SCAN, with Bader's analysis of the density", "program": "our DFT code", "known_error": "In our tests on over 100 crystals, our DFT code's and VASP's mean charges of an element differed by 0.01 e in the median, and by about 0.3 e at most, in perchlorates, where our DFT code's match a calculation with all the electrons."}, "notes": ["Sites are numbered by element in the order of the structure's list, and are given only where an element's atoms differ by 0.05 e or more.", "A Bader charge is not an oxidation state: in a salt it's usually smaller, and in an alloy it also counts how the atoms share the space.", "Our own script averages the atoms' charges, and gives any maximum of the density on a bond between two like atoms of a non-metal or metalloid to those atoms.", "The values leave out spin–orbit coupling.", "The remaining notes are on the crystal's structure and ground state.", "Where empty 5f levels set the gap, that in r²SCAN can be far narrower than a hybrid functional's, and we haven't tested it against measurement.", "With spin–orbit coupling a gap in r²SCAN is usually too narrow, so it needn't be nearer the real one than the gap without."], "values": {"mean_charges_e": {"Li": 0.91, "U": 3.1, "B": 2.42, "O": -1.29}, "charges_of_unlike_sites_e": {"O1": -1.55, "O2": -0.98, "O3": -1.45, "O4": -1.0, "O5": -1.45}, "mean_basin_volumes_Å3": {"Li": 3.3, "U": 14.2, "B": 1.5, "O": 16.3}}, "structure": {"cell": {"a": 5.778, "b": 10.586, "c": 6.848, "beta": 105.25}, "sites": [["Li", "4e", 0.0514, 0.2289, 0.125], ["U", "4e", 0.3997, 0.5655, 0.7285], ["B", "4e", 0.2794, 0.6476, 0.2001], ["O", "4e", 0.147, 0.7435, 0.67], ["O", "4e", 0.1617, 0.05, 0.1791], ["O", "4e", 0.3472, 0.5856, 0.0477], ["O", "4e", 0.3517, 0.1759, 0.7143], ["O", "4e", 0.3588, 0.5903, 0.3863]], "relaxed_in": "r²SCAN", "starting_structure": "a measured one from the Crystallography Open Database"}, "ground_state": {"method": "r²SCAN", "program": "our DFT code", "energy_above_hull_meV_per_atom": 0, "magnetic_order": "none"}, "run_times": {"this_property": ["Our DFT code, r²SCAN single point with Bader charges (32 atoms, 96 k-points): 42 s on 16 vCPUs (AMD EPYC)."]}}